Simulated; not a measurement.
{"formula": "LiCrSnF6", "space_group": "P312", "property": "Mössbauer parameters", "of": {"nucleus": "119Sn"}, "method": {"name": "r²SCAN", "program": "dft", "known_error": "In our tests its isomer shifts missed 27 measured ones by 0.12 mm/s on average, and its splittings were typically a quarter off, and too large for tin(II)."}, "notes": ["The parameters are for atoms at rest. Velocities are for the γ ray of 23.87 keV. They are calculated without the U, on the structure and in the magnetic order that r²SCAN+U gave. The splitting has the sign of eQVzz, for the excited level's tabulated quadrupole moment Q of −132 mb (Stone, IAEA, INDC(NDS)-0833, 2021).", "The hyperfine field rests on the calculated magnetic order, leaves out its orbital and dipolar parts, and isn't given as a value. At Sb in Pd₂MnSb it was 15% too large (Phys. Rev. C 13, OSTI 7362589).", "The isomer shift is against CaSnO₃ or SnO₂, from the density at the nucleus by a straight line that is fitted to the measured shifts of 27 sites. How well it ranks similar crystals hasn't been tested.", "Spin–orbit coupling is left out, which can move the gradients at and beside Sn. In our tests it moved some heavy elements' by next to nothing, and Bi's in Bi₂Se₃ by over half.", "The gradients are those of the magnetic state, whose order, uneven filling of the orbitals or slight distortion can give a site a gradient or an asymmetry that the structure's symmetry forbids.", "The remaining notes are on the crystal's structure and ground state.", "In our tests on five chlorides and bromides, the gap in r²SCAN with a U was up to 1.5 eV too narrow. We have tested no fluoride, whose gap may be several eV too narrow.", "r²SCAN+U can choose the wrong magnetic order, or give one to a crystal that really has none."], "caution": "The crystal's structure or ground state is in some doubt; see the notes after the results.", "values": {"sites": {"Sn": {"isomer_shift_mm_per_s": 4.63, "quadrupole_splitting_mm_per_s": 0.27, "Vzz_1e21_V_per_m2": -3.22, "asymmetry": 0, "Vzz_axis": "along c", "contact_hyperfine_field_T": null}}}, "structure": {"cell": {"a": 5.161, "c": 5.166}, "sites": [["Li", "1a", 0, 0, 0], ["Cr", "1c", "1/3", "2/3", 0], ["Sn", "1f", "2/3", "1/3", 0.5], ["F", "6l", 0.0384, 0.3487, 0.7915]], "relaxed_in": "r²SCAN+U (U = 1 eV on Cr)", "starting_structure": "a calculated one from the Alexandria database"}, "ground_state": {"method": "r²SCAN+U", "program": "dft", "energy_above_hull_meV_per_atom": 24, "magnetic_order": "ferromagnetic", "kind_of_order_is_decided_in_this_method": false}, "notes_on_the_results": {"notes": ["At Sn the calculation gives a contact hyperfine field of −5.7 T, counted as positive along the crystal's net spin moment.", "By Löwdin's projections, Sn's valence shell holds 1.91 s and 0.83 p electrons, of which the p orbital along the axis of Vzz holds 0.30 electrons, and the two across it 0.27 each on average. These counts move charge from anions to cations, so they compare only between sites with like neighbours, and to about 0.03 electron. In our tests an imbalance of under 0.2 electron followed the gradient poorly. In a few test crystals an s electron was worth about +3.6 mm/s of shift, and a p electron −0.4.", "The remaining notes are on the crystal's structure and ground state.", "The magnetic order is undecided, since the lowest states are too close to rank with confidence.", "The gap depends on the order: in r²SCAN+U and on the same k-points, another state, with opposed spins and no net moment, has a gap that is 0.34 eV wider."]}, "run_times": {"this_property": ["r²SCAN single point, 2 runs (9 atoms, spin-polarised): 14 s (96 k-points) and 31 s (7×7×7 k-mesh) on 4 vCPUs (Intel Xeon).", "r²SCAN single point with electric field gradients (9 atoms, 7×7×7 k-mesh, spin-polarised): 29 s on 4 vCPUs (Intel Xeon).", "r²SCAN single point (9 atoms, 7×7×7 k-mesh, spin-polarised): 77 s on 4 vCPUs (Intel Xeon).", "Together these used 10 vCPU-minutes."]}}